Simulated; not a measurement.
{"formula": "Bi2RuO6", "space_group": "C2/m", "property": "vacancy", "of": {"defect": "Bi vacancy", "site": ["Bi", "4i", 0.1771, 0, 0.6066], "charge": 0}, "method": {"name": "r²SCAN supercell, relaxed in a fixed cell", "program": "dft", "known_error": "In 25 pure metals the vacancy's energy was 0.3 eV from the measured one on average and up to 1.1 eV off, and five vacancies other than O's in compounds with a gap were 0.2 to 1.1 eV too low; no alloy or metallic compound was checked, and of magnetic compounds only two oxides, whose O vacancies were 0.3 and 0.9 eV too high."}, "notes": ["It is in an antiferromagnetic supercell of 108 atoms that repeats every 10.2 Å.", "In the compound the chemical potential of Bi is at most its element's, and wherever it is lower, the vacancy costs less by as much.", "Only the neutral defect was calculated, though in a crystal with a gap a charged one may cost less.", "An element's sites are numbered in the order in which the structure lists them.", "The values leave out spin–orbit coupling.", "The remaining notes are on the crystal's structure and ground state.", "The magnetic orders were compared without spin–orbit coupling, which is strong on Ru, and can change which is lowest.", "r²SCAN can choose the wrong magnetic order, or give one to a crystal that really has none."], "caution": "Some of these results are doubtful; see the notes after them.", "values": {"formation_energy_with_its_atom_put_in_its_element_eV": 4.92, "the_same_with_no_atom_moved_eV": 7.23, "element_as": "rhombohedral Bi (space group R-3m)", "change_of_net_moment_muB": null}, "structure": {"cell": {"a": 15.847, "b": 3.809, "c": 8.065, "beta": 102.05}, "sites": [["Bi", "4i", 0.1628, 0, 0.0709], ["Bi", "4i", 0.1771, 0, 0.6066], ["Ru", "4i", 0.4977, 0, 0.2951], ["O", "4i", 0.0045, 0, 0.7016], ["O", "4i", 0.2312, 0, 0.3635], ["O", "4i", 0.2549, 0, 0.8827], ["O", "4i", 0.3887, 0, 0.1691], ["O", "4i", 0.4258, 0, 0.8362], ["O", "4i", 0.4222, 0, 0.4892]], "relaxed_in": "r²SCAN", "starting_structure": "a guess, made by putting other elements into another crystal's structure, and relaxing or resizing it with learned potentials"}, "ground_state": {"method": "r²SCAN", "program": "dft", "energy_above_hull_meV_per_atom": 0, "magnetic_order": "antiferromagnetic"}, "notes_on_the_results": {"notes": ["Of the sites that DFT relaxed, the cheapest is Bi2.", "Relaxing moves the nearest atoms: 6 O by between 0.14 Å inwards and 0.29 Å outwards. The distances that shorten by 0.4 Å or more, to under 3.6 Å, are 4 Bi–O from 3.39 to 2.94 Å, 2 O–O from 3.66 to 3.19 Å, 4 O–O from 3.81 to 3.24 Å, 1 O–O from 3.81 to 3.31 Å and 3 O–O from 3.93 to 3.50 Å.", "It has no net moment in this cell, where both spins share an odd number of electrons equally, though a lone vacancy would have at least one unpaired. The crystal's gap in r²SCAN is 0.40 eV, and the vacancy leaves 5.0 holes in the valence band or near it. Electrons or holes crowd the band of so small a cell, and an estimate of that, 0.16 eV, has been taken off the energy. Even so, the vacancy's energy can lie 0.5 eV from a lone one's.", "Many real oxides, nitrides and halides trap a hole on one or two anions beside a cation's vacancy, and a functional without exact exchange tends to spread it. So such a vacancy's empty levels may lie much deeper in the gap, and nothing here shows that it is a shallow acceptor.", "The vacancy is set against the supercell relaxed without it, which lies 0.17 eV under the undistorted crystal. A learned potential (PET-OMat) gave DFT its first guesses, and found no other low minimum by pushing the atoms around this vacancy. From the undistorted crystal, DFT reached the same energy. 16 further starting structures for DFT had a new bond between two of the vacancy's anions, or one anion moved into the empty site. Those gave no clearly lower form. Also relaxed: Bi2 from a starting structure with an anion in the empty site, 0.13 eV higher (its largest move is O's 0.50 Å and its shortest new contact is Bi–O at 2.88 Å); Bi1 from a starting structure with bonded anions, 0.24 eV higher (its largest move is O's 1.75 Å and its shortest new contact is O–O at 1.21 Å); Bi1 from its first guess, 0.43 eV higher (its largest move is O's 0.57 Å and its shortest new contact is Bi–O at 2.78 Å); Bi1 from the undistorted crystal, 0.44 eV higher; Bi1 from a starting structure with an anion in the empty site, 0.61 eV higher; Bi2 from a starting structure with bonded anions, 0.81 eV higher; Bi2 from a starting structure with bonded anions, 0.97 eV higher; Bi1 from a starting structure with bonded anions, 1.19 eV higher; Bi2 from a starting structure with bonded anions, 1.22 eV higher; Bi2 from a starting structure with bonded anions, 1.72 eV higher; Bi1 from a starting structure with bonded anions, 1.74 eV higher; Bi1 from a starting structure with bonded anions, 1.76 eV higher.", "The remaining notes are on the crystal's structure and ground state.", "The ground state's band edges weren't searched for again with spin–orbit coupling, so its gap with that may be too wide.", "Without a U, the gap in r²SCAN of a compound with moments on an open d shell can be several times too narrow."]}, "run_times": {"this_property": ["The learned potential PET-OMat, relaxations of a supercell with a vacancy (107 atoms, 2 defect positions): 6.1 min on 16 vCPUs (AMD EPYC).", "r²SCAN relaxation in a fixed cell, 21 runs (8 k-points, spin-polarised): from 3.1 min (108 atoms, 7 steps) to 18 min (107 atoms, 16 steps) on 16 vCPUs, summing to 3.3 h.", "r²SCAN single point, 27 runs (spin-polarised): from 11 s (36 atoms, 24 k-points) to 15 min (107 atoms, 36 k-points) on 16 vCPUs, summing to 99 min.", "Together these used 82 vCPU-hours.", "Its runs, timed or not, include those on the perfect crystal, but not any shared ones behind its element's energy."]}}